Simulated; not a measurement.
{"fragment": "CH2OH", "formula": "CH3O", "face": "HfSi(210)", "about": "Part of a network of reactions for the thermal atomic layer deposition of HfSi on itself. The slab was cut from the crystal at rev-vdW-DF2's lattice (a = 6.878, b = 3.778, c = 5.234 Å), and is 6.0 Å thick, with its lowest 42% of atoms held and Si outermost. In rev-vdW-DF2 it had the lowest surface energy of 39 endings of 9 low-index faces that aren't polar, each in its smallest cell, at chemical potentials midway between those of the film's equilibria with its two neighbouring solids. In rev-vdW-DF2's tests of this slab with Cl, CO and an adatom, a finer k-mesh than the energies' moved an energy of adsorption by up to 0.004 eV (0.2%), a wider cell (where the site was the same) by 0.009 eV (0.5%), and more held layers by 0.07 eV (4.1%), where the percentages are of those energies' mean size.", "method": "Plane-wave PAW DFT. rev-vdW-DF2 made the structures and vibrations, from starts that learned potentials proposed, and r²SCAN+rVV10, optB88-vdW and RPBE are single points on those structures. optB88-vdW is close kin to rev-vdW-DF2, so their agreement shows little, and RPBE has no dispersion, so it binds large fragments too weakly. A star marks what is adsorbed. Each fragment is alone in its cell on a clean face, where a film that grows is crowded and rough. Energies are electronic, with no zero-point energy unless they say so. The slab is Hf24Si24, with its lowest 20 atoms held, in a cell of 1.07 nm² by 22.5 Å, with a dipole correction. Its k-mesh is 2×2 shifted for structures and 3×3 for energies, which are extrapolated from a Gaussian smearing of 0.2 eV. Each energy had a search for lower electronic states. rev-vdW-DF2's also tested for a magnet, and the other methods have spin only where it found one. Free molecules and solids were relaxed in rev-vdW-DF2 too, in cells and meshes of their own, and each method has one cutoff for them and the slab. Atoms count as bonded within 1.22 times the sum of their covalent radii plus 0.1 Å, and hollows of different stacking aren't told apart. Wavenumbers are with the slab held still, so by the reduced mass the stretch of a bond to one of its atoms is too low, by up to about half where that atom is much the lighter.", "search": "The learned potential PET-MAD relaxed 40 starts, which were made by docking it at random sites. It then tried 16 changes to the lowest. Another learned potential relaxed 96 more starts. DFT relaxed 5 of the proposed structures.", "known_errors": ["Against 9 binding energies of H, O and small molecules on Ru, Rh and Ir, derived from measurements, the mean absolute error was 0.33 eV (29% of the mean size) in rev-vdW-DF2, 0.49 (43%) in r²SCAN+rVV10, 0.33 (29%) in optB88-vdW and 0.29 (25%) in RPBE. In rev-vdW-DF2, all of them were too strong. RPBE's error is mostly that of NH₃ and two alkanes, which it binds too weakly or not at all. In rev-vdW-DF2, 7 differences between them of over 0.2 eV (0.61 on average) were 25% off, and 100% had the right sign. So rev-vdW-DF2 missed our pass mark (0.2 eV and 25%, with differences under 50% off and 85% right in sign). Trends between faces are barely tested. No measured case had a halogen, a precursor or a large ligand, or was on Mo or a compound.", "A random 75 early fragments were searched again, about three times as hard and from another seed. In rev-vdW-DF2 that found a state over 0.1 eV lower (3% of a mean formation energy) in 6 of them, by at most 0.8 eV. The larger ones among them had had about 50 to 65 starts on PET-MAD, where later ones have 112."], "formation_energy_eV": {"reaction": "CH4(g) + H2O(g) → CH2OH* + 1.5 H2(g)", "rev-vdW-DF2": 0.96, "r²SCAN+rVV10": 1.02, "optB88-vdW": 0.9, "RPBE": 1.67, "range": "0.77 eV, 68% of their mean size (0.12 eV without RPBE)", "signs": "agree"}, "in_rev-vdW-DF2": {"bonded": "C to 1 Si; O to 1 Hf", "bonds_to_the_slab_Å": {"C1–Si(s)": [1.97], "O4–Hf(s)": [2.23]}, "own_bonds_Å": {"C1–H2": 1.1, "C1–H3": 1.1, "C1–O4": 1.48, "O4–H5": 0.97}, "bader_charge_e": -0.66, "bader_charges_e": {"C1": -0.18, "H2": 0.03, "H3": 0.03, "O4": -1.12, "H5": 0.58}, "work_function_eV": {"clean": 4.4, "with_it": 3.72}, "d_band_centre_of_the_bonded_atoms_when_clean_eV": 1.36, "largest_move_of_a_slab_atom_Å": 0.16, "poses_and_their_eV_above_it_on_the_structures_mesh": [["C to 1 Si; O to 1 Hf", 0.0], ["C to 1 Si; O to 1 Hf", 0.07], ["C to 2 Hf; O to 1 Hf", 0.08], ["C to 1 Hf; O to 1 Hf", 0.21]], "structure_Å": "C1 0.00 0.00 1.89; H2 -0.79 0.08 2.66; H3 0.76 -0.74 2.19; O4 0.66 1.32 1.79; H5 1.39 1.42 2.43; Si(s) -0.78 -0.44 0.13; Hf(s) 0.94 1.82 -0.37"}, "run_times": ["a search for a fragment's poses with the learned potential PET-MAD (53 atoms): 195 s on 16 vCPUs (Intel Xeon).", "relaxations with a learned potential, and not DFT (53 atoms): 11 s on one shared H100.", "rev-vdW-DF2 relaxation of a slab, 6 runs (48 to 53 atoms): 36 to 136 s each on 16 vCPUs (AMD EPYC, Intel Xeon).", "rev-vdW-DF2 single point on a slab, with a search for lower electronic states, 4 runs (48 to 53 atoms): 25 to 264 s each on 16 vCPUs (AMD EPYC, Intel Xeon).", "r²SCAN+rVV10 single point on a slab, with a search for lower electronic states, 2 runs (48 to 53 atoms): 90 to 148 s each on 16 vCPUs (AMD EPYC).", "optB88-vdW single point on a slab, with a search for lower electronic states, 2 runs (48 to 53 atoms): 37 to 50 s each on 16 vCPUs (AMD EPYC).", "RPBE single point on a slab, with a search for lower electronic states, 2 runs (48 to 53 atoms): 24 to 48 s each on 16 vCPUs (AMD EPYC, Intel Xeon).", "rev-vdW-DF2 force constants of an adsorbate by finite differences in the DFT code (53 atoms): 360 s on 16 vCPUs (AMD EPYC)."]}